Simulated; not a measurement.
{"formula": "Hf4RhAg", "space_group": "P4/mmm", "property": "electric field gradients and quadrupole couplings", "method": {"name": "r²SCAN", "program": "dft", "known_error": "In our tests on 74 crystals, 83 quadrupole couplings of various elements lay typically 10% from the measured ones, and within 25% four times in five, though small ones can be far off."}, "notes": ["Spin–orbit coupling is left out, which can move the gradients at and beside Hf. In our tests it moved some heavy elements' by next to nothing, and Bi's in Bi₂Se₃ by over half."], "caution": "Some of these results are doubtful; see the notes after them.", "structure": {"cell": {"a": 3.233, "c": 11.24}, "sites": [["Hf", "2g", 0, 0, 0.3272], ["Hf", "2h", 0.5, 0.5, 0.1471], ["Rh", "1a", 0, 0, 0], ["Ag", "1d", 0.5, 0.5, 0.5]], "relaxed_in": "r²SCAN", "starting_structure": "a calculated one, made by putting other elements into a structure from the Materials Project or the Crystallography Open Database and relaxing it with the learned potential PET-OMat"}, "values": {"sites": null}, "ground_state": {"method": "r²SCAN", "program": "dft", "energy_above_hull_meV_per_atom": 0, "magnetic_order": "none"}, "notes_on_the_results": {"notes": ["The gradients are for atoms at rest. Vzz is the tensor's principal value of largest size, in 10²¹ V/m², and η its asymmetry. C_Q is the size of eQVzz/h, for ¹⁷⁷Hf, which has spin 7/2 and Q = +3370 mb (Stone, IAEA, INDC(NDS)-0833, 2021). A site's number counts its element's sites in the structure's order. None is given as a value, since a gradient at Hf didn't settle.", "At Hf1, Vzz = +10.9 along c and η = 0, so ¹⁷⁷Hf has C_Q = 891 MHz and its highest NQR line at 191 MHz.", "The gradient at Hf2 didn't settle, since its Vzz of about +0.15 changes by 0.22 on a coarser mesh of k-points.", "Vzz at other sites: Rh −3.44, Ag −6.37.", "At another element's site that isn't called unsure, a coarser mesh of k-points may change the gradient by up to a quarter, or by 0.04 × 10²¹ V/m² where it is small."]}, "run_times": {"this_property": ["r²SCAN single point with electric field gradients (6 atoms, 3,240 k-points): 18 s on 16 vCPUs (AMD EPYC).", "r²SCAN single point with electric field gradients (6 atoms, 1,568 k-points): 32 s on 4 vCPUs (AMD EPYC).", "Together these used 6.9 vCPU-minutes."]}}